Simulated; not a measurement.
{"material": "amorphous Si₆₂Sr₃₈ oxynitride with 37% N", "nominal_atomic_percent": {"N": 21.37, "O": 36.39, "Si": 26.19, "Sr": 16.05}, "how_its_cells_were_made": "The learned potential PET-MAD-S 1.6 cooled 6 melts of about 103 atoms (starting temperature 3700 to 4400 K) at 81 to 97 K/ps, with its pressure corrected to DFT's, to 45% of their starting temperature, and then to 300 K in a few ps. VASP, in r²SCAN+rVV10 without spin, then relaxed each glass's atoms and volume at 0 K. Springs kept the hot anions from pairing. So fast a quench leaves more disorder than a real glass has, and the composition may really crystallise or unmix.", "cell": "Number 5 of 6. One cell's values scatter about the glass's.", "atoms_in_the_cell": {"N": 22, "O": 37, "Si": 27, "Sr": 16}, "structure": {"method": "A learned potential's quench, last relaxed in r²SCAN+rVV10 by our DFT code.", "cubic_cell_side_angstrom": 11.394, "positions_angstrom": {"N": [[1.32, 9.38, 4.79], [1.46, 11.3, 7.02], [1.86, 4.9, 8.26], [2.73, 8.69, 7.12], [4.97, 2.71, 4.75], [3.85, 5.35, 4.56], [3.63, 10.8, 8.83], [2.46, 2.04, 8.72], [8.66, 9.94, 0.07], [2.69, 3.38, 6.21], [10.1, 7.71, 11.28], [2.44, 3.01, 3.5], [4.44, 8.47, 9.46], [4.57, 3.92, 8.4], [3.58, 1.66, 0.0], [1.0, 4.71, 1.67], [7.13, 7.73, 10.79], [7.36, 0.13, 2.09], [0.61, 11.22, 2.74], [6.98, 9.9, 9.1], [6.71, 7.28, 8.01], [5.09, 10.05, 11.32]], "O": [[5.75, 3.2, 10.91], [3.03, 9.95, 2.86], [7.48, 3.93, 6.28], [0.86, 1.12, 10.72], [6.53, 5.32, 9.84], [9.95, 9.42, 4.46], [2.26, 9.45, 10.88], [5.36, 2.59, 1.98], [1.68, 3.68, 10.69], [7.09, 2.93, 8.74], [11.3, 2.43, 2.48], [8.92, 6.19, 9.33], [9.58, 1.04, 3.73], [0.06, 4.36, 4.17], [6.42, 1.43, 6.73], [4.79, 0.04, 4.6], [5.35, 9.4, 7.01], [6.23, 4.73, 3.32], [9.88, 0.73, 1.15], [8.24, 7.73, 1.89], [4.95, 6.73, 2.23], [9.02, 1.94, 6.99], [0.91, 8.57, 2.16], [9.64, 10.81, 8.93], [11.1, 7.03, 4.78], [0.02, 5.73, 10.05], [11.35, 8.94, 6.77], [3.74, 4.31, 0.86], [7.91, 9.16, 6.45], [7.93, 0.67, 10.66], [7.44, 2.41, 3.6], [9.33, 5.13, 0.35], [7.52, 11.3, 4.76], [2.41, 6.25, 11.27], [10.93, 3.38, 9.2], [5.85, 7.15, 4.62], [3.96, 0.97, 6.76]], "Si": [[9.93, 6.18, 10.63], [4.51, 2.93, 0.59], [7.37, 6.67, 9.37], [8.37, 10.59, 9.86], [2.21, 1.97, 10.45], [3.43, 3.67, 4.73], [7.54, 2.59, 7.17], [5.96, 3.11, 3.44], [4.04, 9.28, 7.99], [5.16, 1.22, 5.66], [1.41, 9.79, 3.1], [1.45, 9.66, 6.54], [2.8, 0.58, 7.84], [7.91, 0.78, 3.52], [6.87, 8.88, 7.59], [5.88, 3.9, 9.39], [0.72, 4.42, 9.34], [0.99, 3.67, 3.01], [10.78, 0.89, 2.59], [2.99, 3.6, 7.85], [2.21, 4.83, 0.54], [5.97, 8.96, 10.27], [11.13, 8.58, 5.11], [5.1, 6.04, 3.67], [3.7, 9.87, 10.32], [8.57, 8.25, 0.39], [8.35, 0.06, 0.79]], "Sr": [[11.11, 1.24, 8.42], [5.63, 0.91, 9.46], [1.44, 5.64, 5.77], [6.81, 5.67, 1.0], [10.79, 6.64, 2.33], [4.13, 8.98, 4.88], [7.68, 8.87, 4.02], [2.21, 0.9, 4.68], [0.05, 10.11, 0.21], [9.41, 3.42, 4.93], [9.32, 10.92, 6.31], [10.57, 3.06, 0.22], [4.72, 0.09, 1.98], [1.87, 7.31, 9.27], [5.69, 5.5, 6.57], [3.18, 7.96, 1.29]]}}, "density": {"method": "The volume that VASP's r²SCAN+rVV10 gave after the learned potential's quench.", "known_error": "It was 4% from the measured density (root mean square) in 45 oxide glasses and dense films.", "g_per_cm3": 3.44}, "thermal_conductivity": {"method": "Calculated by the harmonic theory of Allen and Feldman, in r²SCAN+rVV10 without spin, by our plane-wave PAW DFT code. That relaxed the cell's atoms again at its volume, to 0.003 eV/Å, and found its force constants by perturbation theory, at 500 eV and Γ. They were interpolated to 4×4×4 wavevectors, with the long-ranged forces of the Born charges. A mode's diffusivity sums its couplings to the others by the heat flux, and we gave that sum's delta function a Gaussian's standard deviation of 1.3 meV, which is four spacings of the lower half of the modes. The modes have Bose–Einstein statistics, and the structure is frozen at every temperature. Anharmonicity, the long free paths of sound waves, any electrons' heat and a film's interfaces are left out.", "known_error": "It usually reads low, and it failed its check on films. For about 55 bulk oxide glasses at room temperature, it gave a median 0.8 of the measured value, and 0.65 to 1.1 for eight in ten. About a quarter of those were measured as diffusivities, which we multiplied by our own heat capacities. For 19 oxide and nitride films the median was 0.8 too, but that range was 0.5 to 1.6, and it predicted the changes between one laboratory's films no better than assuming none. In–Zn and In–Ga–Zn oxides read 0.45 to 0.75, and no oxide of Hf or Zr could be checked. Other temperatures are nearly unchecked, and the cold values can be much lower still, as Si₃N₄'s was at 100 K.", "at_300_k_w_per_m_k": 0.634, "along_x_y_and_z_at_300_k_w_per_m_k": [0.638, 0.567, 0.697], "by_temperature_w_per_m_k": {"100 K": 0.332, "150 K": 0.449, "200 K": 0.531, "250 K": 0.59, "300 K": 0.634, "400 K": 0.693, "500 K": 0.728, "600 K": 0.751}}, "dielectric_response": {"method": "Perturbation theory in r²SCAN+rVV10 by our DFT code, on a shifted 2×2×2 mesh, with the ions' part from the harmonic modes at Γ. One soft mode can dominate that part in a cell.", "known_error": "These weren't themselves checked against measurements. In 356 oxide cells both constants were a median 2% above those of a method in VASP, whose static constant erred by about 25% against measured oxides. That one was 1.6 to 1.8 times too high for five of nine films with much La or Zr, and only 0.4 to 0.6 of the four highest measured constants, those of Nb₂O₅, SrTa₂O₆, LaLuO₃ and a bismuth borate.", "electronic_dielectric_constant": 3.05, "static_dielectric_constant": 8.32, "mean_born_charges_e": {"N": -2.22, "O": -1.91, "Si": 2.99, "Sr": 2.44}}, "run_times": ["r²SCAN+rVV10 relaxation, perturbation theory with a field and Allen–Feldman sums in our DFT code (102 atoms): 351 s on 16 vCPUs (AMD EPYC)."]}